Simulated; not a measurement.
{"formula": "Ag6NpCl12", "space_group": "R-3", "property": "plasma frequency and Fermi velocity", "method": {"name": "r²SCAN+U (U = 1 eV on Np)", "program": "The DFT code and BoltzTraP2 26.3.1", "known_error": "In our tests on 28 metals, its plasma frequencies missed the measured ones by 13% in the median and were mostly too high, most of all in the magnets Fe and FeSn, at 1.7 and 2.6 times the measured."}, "notes": ["BoltzTraP2 interpolated the bands from 4626 irreducible k-points. The sums over the Fermi surface are at 300 K, without spin–orbit coupling. The plasma frequency is Drude's, unscreened. All electrons are taken to have one mean free path λ, which isn't calculated. Correlations that make electrons heavier are left out.", "In reality an actinide's 5f bands are much changed by spin–orbit coupling and by correlation, which are left out, so these figures are only a rough guide wherever those bands reach the Fermi level.", "These figures depend on the U, and this method can leave a real Mott insulator metallic.", "These are the figures of the magnetic order that is given, and can change much with that order.", "The remaining notes are on the crystal's structure and ground state.", "The ground state's moments on neptunium are the spins alone, without the orbital moments that spin–orbit coupling brings. The real moments on neptunium, and their order, may be quite different, or they may vanish.", "r²SCAN+U can choose the wrong magnetic order, or give one to a crystal that really has none."], "caution": "Some of these results are doubtful; see the notes after them.", "structure": {"cell": {"a": 11.512, "c": 12.516}, "sites": [["Ag", "18f", 0.0048, 0.2473, 0.6342], ["Np", "3a", 0, 0, 0], ["Cl", "18f", 0.0031, 0.1892, 0.376], ["Cl", "18f", -0.0045, 0.1818, 0.8775]], "relaxed_in": "r²SCAN+U (U = 1 eV on Np)", "starting_structure": "a calculated one from the Alexandria database"}, "values": {"plasma_frequency_eV": 0.63, "rms_fermi_velocity_1e5_m_per_s": 1.47, "resistivity_times_mean_free_path_1e-16_ohm_m2": 194, "lowest_plasma_frequency_eV": 0.08, "highest_plasma_frequency_eV": 0.76, "resistivity_times_mean_free_path_along_best_axis_1e-16_ohm_m2": 131, "resistivity_times_mean_free_path_along_worst_axis_1e-16_ohm_m2": null, "spin_polarisation_of_current_percent": 8}, "ground_state": {"method": "r²SCAN+U", "program": "dft", "energy_above_hull_meV_per_atom": 22, "magnetic_order": "ferromagnetic", "kind_of_order_is_decided_in_this_method": false}, "notes_on_the_results": {"notes": ["The plasma frequency is 0.76 eV in the ab plane and 0.08 along c, with a root mean square of 0.63.", "The resistivity times λ is 131 × 10⁻¹⁶ Ω m² in the ab plane and 7900 along c, with a harmonic mean of 194. A product of over 999 isn't given as a value, since it is only rough, and the k-mesh's noise can make it far too low.", "The mean plasma frequency is 0.46 eV for the majority spin and 0.42 eV for the minority spin, which add in squares. In these sums the two spins have 0.10 and 0.08 states per eV and atom, with root-mean-square velocities of 1.46 and 1.47 × 10⁵ m/s. With one relaxation time, the current's spin polarisation is 8%, in favour of the majority spin.", "A plasma frequency under 0.2 eV may be mostly the k-mesh's noise.", "The remaining notes are on the crystal's structure and ground state.", "The magnetic order is undecided, since the lowest states are too close to rank with confidence. The spins lie 7.8 Å or more apart and hardly couple, so they would be paramagnetic at all but the lowest temperatures.", "The ground state's Fermi level lies about 0.3 eV below a gap of about 1.0 eV, with 2 holes between them for every 19 atoms.", "The crystal comes out as a metal with its U, which suits insulators: a U favours moments, and an order of charges or orbitals that would open a gap can be missed."]}, "run_times": {"this_property": ["r²SCAN+U single point with band energies, 37 runs (19 atoms, 196 k-points, spin-polarised): from 88 s (bands at 32 k-points) to 7.6 min (bands at 289 k-points) on 16 vCPUs (Intel Xeon), summing to 2.5 h.", "BoltzTraP2, band interpolation and Boltzmann transport, 5 runs (19 atoms, 8 bands): from 2 s (32 irreducible k-points) to 14 s (1,650 irreducible k-points) on 4 vCPUs (AMD EPYC), summing to 26 s.", "BoltzTraP2, band interpolation and Boltzmann transport (19 atoms, 8 bands, 4,626 irreducible k-points): 78 s on 32 vCPUs (AMD EPYC).", "Together these used 41 vCPU-hours."]}}